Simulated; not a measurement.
{"formula": "RhBi2", "space_group": "P2_1/c", "property": "vacancy", "of": {"defect": "Bi vacancy", "site": ["Bi", "4e", 0.3532, 0.6406, 0.1284], "charge": 0}, "method": {"name": "r²SCAN supercell, relaxed in a fixed cell", "program": "dft", "known_error": "In 25 pure metals the vacancy's energy was 0.3 eV from the measured one on average and up to 1.1 eV off; no alloy or metallic compound was checked, and of magnetic compounds only two oxides, whose O vacancies were 0.3 and 0.9 eV too high."}, "notes": ["It is in a supercell of 48 atoms that repeats every 10.0 Å.", "In the compound the chemical potential of Bi is at most its element's, and wherever it is lower, the vacancy costs less by as much.", "An element's sites are numbered in the order in which the structure lists them.", "The values leave out spin–orbit coupling."], "structure": {"cell": {"a": 6.95, "b": 6.859, "c": 7.005, "beta": 117.03}, "sites": [["Rh", "4e", 0.2289, -0.0009, 0.2148], ["Bi", "4e", 0.1532, 0.1419, 0.8294], ["Bi", "4e", 0.3532, 0.6406, 0.1284]], "relaxed_in": "r²SCAN", "starting_structure": "a measured one from the Crystallography Open Database"}, "values": {"formation_energy_with_its_atom_put_in_its_element_eV": 2.4, "the_same_with_no_atom_moved_eV": 2.66, "element_as": "rhombohedral Bi (space group R-3m)", "change_of_net_moment_muB": 0.0}, "ground_state": {"method": "r²SCAN", "program": "dft", "energy_above_hull_meV_per_atom": 0, "magnetic_order": "none"}, "notes_on_the_results": {"notes": ["Of the sites that DFT relaxed, the cheapest is Bi2.", "Relaxing moves the nearest atoms: 3 Rh by 0.10 Å outwards on average; 1 Bi by 0.26 Å inwards.", "A learned potential (PET-OMat) gave DFT its first guesses, and found no other low minimum by pushing the atoms around this vacancy. Also relaxed: Bi1, 0.07 eV higher (its largest move is Rh's 0.21 Å).", "The remaining notes are on the crystal's structure and ground state.", "Spin–orbit coupling takes the ground state's density of states at the Fermi level from 0.17 to 0.11 per eV per atom."]}, "run_times": {"this_property": ["The learned potential PET-OMat, relaxations of a supercell with a vacancy (47 atoms, 2 defect positions): 37 s on 16 vCPUs (AMD EPYC).", "r²SCAN relaxation in a fixed cell, 3 runs (18 k-points): from 71 s (48 atoms, 5 steps) to 94 s (47 atoms, 7 steps) on 16 vCPUs (AMD EPYC), summing to 4.1 min.", "r²SCAN single point, 9 runs: from 18 s (12 atoms, 588 k-points) to 3.9 min (47 atoms, 147 k-points) on 16 vCPUs (AMD EPYC), summing to 16 min.", "r²SCAN single point (12 atoms, 72 k-points): 13 s on 4 vCPUs (AMD EPYC).", "Together these used 5.6 vCPU-hours.", "Its runs, timed or not, include those on the perfect crystal, but not any shared ones behind its element's energy."]}}